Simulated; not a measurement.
{"formula": "LiCaGaF6", "space_group": "P-31c", "property": "lattice thermal conductivity", "of": {"temperature_K": 300}, "method": {"name": "the phonons' Boltzmann equation with three-phonon, four-phonon and isotope scattering, and wave-like tunnelling between branches, on forces from r²SCAN", "program": "The DFT code, phono3py 4.13 and FourPhonon 1.3, with our own scripts for the force constants", "known_error": "In our test of r²SCAN near 300 K on 7 crystals with such strongly damped phonons, it was typically a factor of 1.4 from the measured value, and mostly too low."}, "notes": ["The crystal is taken as perfectly ordered, and any mixing of its elements on one kind of site, as in a solid solution, would usually lower the conductivity, and greatly if their masses differ widely.", "The conductivity is a mean over directions, for the perfect lattice as it is at 0 K, whether or not that survives to this temperature.", "The force constants were fitted to the forces in 78 randomly displaced supercells, with Born charges found by perturbation theory with r²SCAN.", "The strongest bonds set the cubic forces' share, which says little of a loosely held atom.", "The carriers' medians are weighted by the heat that each mode carries, and that of the free path needn't be the product of the other two. These medians follow whichever modes still carry the heat, so more scattering can raise them.", "Branches are counted from the lowest at each wavevector.", "The phonons' mesh has 405 wavevectors, and a listed mode's share of the heat is that of all its equivalent wavevectors together. The modes nearest Γ also stand for the longer waves that the mesh misses, so their shares, and those of the lowest frequencies, depend on the mesh.", "Tunnelling between branches is in the conductivity, and is left out of the shares of the heat and of the medians.", "Wavevectors q are in the reciprocal axes of the conventional cell.", "The remaining notes are on the crystal's structure and ground state.", "The gap of a halide in r²SCAN is typically 25 to 35% too narrow, by our tests."], "caution": "Some of these results are doubtful; see the notes after them.", "structure": {"cell": {"a": 5.065, "c": 9.771}, "sites": [["Li", "2c", "1/3", "2/3", 0.25], ["Ca", "2b", 0, 0, 0], ["Ga", "2d", "2/3", "1/3", 0.25], ["F", "12i", 0.017, 0.3665, 0.6407]], "relaxed_in": "r²SCAN", "starting_structure": "a calculated one from the Materials Project"}, "values": {"conductivity_W_per_m_K": 4.0, "conductivity_by_axis_W_per_m_K": {"a": 4.0, "b": 4.0, "c": 3.9}, "isotopically_pure_conductivity_W_per_m_K": 4.0, "conductivity_in_100_nm_grains_W_per_m_K": 3.2, "frequency_below_which_heat_is_carried_in_100_nm_grains_cm-1": {"50%": 69, "90%": 194}, "percent_of_heat_by_the_lowest_three_branches_in_100_nm_grains": 62, "lattice_thermal_diffusivity_mm2_per_s": 1.4, "isochoric_heat_capacity_MJ_per_m3_K": 2.85, "heat_carriers": {"median_free_path_nm": 20, "median_speed_km_per_s": 2.9, "median_lifetime_ps": 6.3, "percent_of_heat_capacity_that_carries_half_the_heat": 0.82}, "frequency_below_which_heat_is_carried_cm-1": {"50%": 62, "90%": 170}, "percent_of_heat_by_frequency_cm-1": {"0 to 25": 2, "25 to 50": 37, "50 to 75": 25, "75 to 100": 15, "100 to 125": 5, "125 to 150": 4, "150 to 175": 4, "175 to 200": 2, "200 to 225": 2, "225 to 250": 2, "over 250": 4}, "percent_of_heat_by_branch": {"1": 24, "2": 26, "3": 20, "4": 6, "5": 4, "6": 2, "7 to 54": 19}, "modes_that_carry_the_most_heat": [{"branch": 1, "at": "q = (1/9, 0, 1/5)", "equivalent_wavevectors": 12, "frequency_cm-1": 30, "speed_km_per_s": 3.1, "lifetime_ps": 25, "percent_of_heat": 6.4}, {"branch": 2, "at": "q = (1/9, 0, 1/5)", "equivalent_wavevectors": 12, "frequency_cm-1": 34, "speed_km_per_s": 4.0, "lifetime_ps": 14, "percent_of_heat": 6.0}, {"branch": 3, "at": "q = (1/9, 0, 0)", "equivalent_wavevectors": 6, "frequency_cm-1": 47, "speed_km_per_s": 5.4, "lifetime_ps": 12, "percent_of_heat": 5.8}, {"branch": 2, "at": "q = (1/9, 0, 0)", "equivalent_wavevectors": 6, "frequency_cm-1": 34, "speed_km_per_s": 3.9, "lifetime_ps": 19, "percent_of_heat": 4.8}, {"branch": 3, "at": "q = (1/9, 0, 1/5)", "equivalent_wavevectors": 12, "frequency_cm-1": 63, "speed_km_per_s": 5.3, "lifetime_ps": 6.3, "percent_of_heat": 4.7}, {"branch": 3, "at": "q = (0, 0, 1/5)", "equivalent_wavevectors": 2, "frequency_cm-1": 36, "speed_km_per_s": 5.1, "lifetime_ps": 28, "percent_of_heat": 3.3}, {"branch": 2, "at": "q = (1/9, 0, 2/5)", "equivalent_wavevectors": 12, "frequency_cm-1": 56, "speed_km_per_s": 3.9, "lifetime_ps": 7.5, "percent_of_heat": 2.4}, {"branch": 1, "at": "q = (1/9, 0, 0)", "equivalent_wavevectors": 6, "frequency_cm-1": 21, "speed_km_per_s": 2.4, "lifetime_ps": 24, "percent_of_heat": 2.3}], "heat_capacity_weighted_anharmonic_linewidth_percent_of_frequency": 4.1, "cubic_forces_at_classical_thermal_displacements_percent_of_harmonic": 21, "four_phonon_percent_of_heat_carrying_phonons_scattering": 8, "tunnelling_percent_of_conductivity": 16}, "ground_state": {"method": "r²SCAN", "program": "dft", "energy_above_hull_meV_per_atom": 0, "magnetic_order": "none"}, "notes_on_the_results": {"notes": ["The conductivity would be 7% higher without four-phonon scattering, and unchanged in the relaxation-time approximation.", "Our own correction for the longest sound waves, which phono3py's mesh samples poorly, gives 12% of the conductivity.", "The grains' walls are taken to scatter every phonon. The conductivity in grains includes 0.65 W/(m K) of tunnelling, which was calculated again with the walls' scattering added to the modes' widths.", "Tunnelling isn't calculated again for the mean values without four-phonon scattering and with one isotope of each element, but is held at 0.65 W/(m K).", "By the fitted force constants, the lowest optical mode at Γ is 91 cm⁻¹, moving the atoms mostly perpendicular to c, with 63% of its kinetic energy on F and 35% on Ga; and the lowest mode of the waves that double the cell, at A, is 59 cm⁻¹, moving the atoms mostly perpendicular to c, with 54% of its kinetic energy on F, 31% on Ga and 12% on Ca. A mode can be low because its atoms are heavy, so these shares needn't show which atom is held most loosely.", "At 300 K its phonons are strongly damped. Heat then also shifts their frequencies, which is left out, and can change the value by a third or more.", "A separate calculation of its harmonic spectrum, by frozen waves, found no imaginary mode at its own wavevectors."]}, "run_times": {"this_property": ["Drawing of randomly displaced supercells: 2 s on 4 vCPUs (AMD EPYC).", "r²SCAN single point, 76 runs: from 6 s (54 atoms, 2×2×2 k-mesh) to 19 s (90 atoms, 2×2×2 k-mesh) on 16 vCPUs, summing to 13 min.", "r²SCAN single point, 6 runs (54 atoms, 6 k-points): 14 to 16 s each on 4 vCPUs (AMD EPYC), summing to 90 s.", "r²SCAN DFPT permittivity and Born charges with their ground state (18 atoms, 48 k-points, further k-points of its own for the field's response): 10 s on 16 vCPUs (AMD EPYC).", "phono3py and FourPhonon, phonon Boltzmann transport with three-phonon scattering and randomly sampled four-phonon processes, after a fit of force constants to given forces (18 atoms, 405 three-phonon q-points): 3.7 min on 16 vCPUs (AMD EPYC).", "Together these used 4.6 vCPU-hours."]}}